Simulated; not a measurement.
{"formula": "ZrO2", "crystal": "monoclinic ZrO2", "space_group": "P2_1/c", "property": "how much a point defect lowers the lattice thermal conductivity", "of": {"defect": "H on O's site", "site": "4e (0.4302, 0.1654, 0.6567)", "charge": -1, "unpaired_electrons": 0, "guest's_distance_from_that_site_in_r²SCAN_Å": 0.21, "masses_amu": {"H": 1.0, "O": 16.0}, "1e20_per_cm3_as_percent_of_the_atoms": 0.12}, "series": ["Defects on O's site in monoclinic ZrO2, at a charge of −1, as scatterers of heat", "H on O's site in monoclinic ZrO2, at each charge, as a scatterer of heat", "H on O's site in different crystals, at a charge of −1, as a scatterer of heat"], "method": {"programs": "VASP 6.6.1 for the forces, phono3py 4.13 for three-phonon scattering and the Boltzmann equation, FourPhonon 1.3 for four-phonon scattering, and our own scripts for the sum over the three lowest branches, isotope scattering (by Tamura's formula), relaxations, force constants and T-matrix", "steps": ["The defect's spin and starting structure were taken from a separate search of ours in VASP, among several structures.", "It was relaxed in r²SCAN in supercells of 72 and 144 sites, and from r²SCAN's structure in HSE06 and in PBEsol in 72, each at that method's own lattice constants, in a uniform background charge. Its distances and stretching constants are given for the large supercell in r²SCAN, and for the small one in the other two.", "In each of those, force constants were calculated for the guest and its first neighbours, and for any far-moved or spin-bearing atoms and their neighbours, by moves of ±0.02 Å, with symmetry used for equivalent atoms. In r²SCAN's small supercell that was done for the nearest 14 atoms, out to about the second neighbours, and every method takes the outer ones' part from there. HSE06 and PBEsol take the change from the small supercell to the large one from r²SCAN. Further out, to about 9 Å, the change in the force constants comes from the defect's strain and the pure crystal's third-order constants.", "Each phonon's rate of scattering is the T-matrix's, which holds to all orders for one defect in an endless crystal (after Mingo and others, 2010). It's averaged over the defect's orientations, multiplied by the concentration, and added to the phonon's other rates. A rate that is given for a frequency is a weighted mean over the phonons within about 12% of it, each scaled to it as the fourth power (or within about 20% and as the square, for the pure crystal's). So near a sharp resonance it can be far from the rate at that very frequency. Mass and bonds interfere, so their separate parts don't add up to the whole. A resonance here is a frequency at which one scattering channel's phase shift rises through an odd multiple of π/2, where that channel scatters as strongly as it can. It may be sharp or very broad, and is counted only if the shift goes on by at least 0.1π before it falls back. The shifts are found with the crystal's spectrum smoothed over about 0.2% of its highest frequency, so a resonance that needs a sharper feature of that spectrum, such as a flat band's edge, isn't counted. In 200 tests on coarser grids of frequencies and wavevectors, 96% gave the same result within 3%. In the others the lowest resonance moved by up to 60%, or was found on only one grid.", "The pure crystal was relaxed in each method, at 0 K and with no thermal expansion. HSE06's was relaxed in r²SCAN with the hybrid's change in the forces and stress added, as found in a supercell of 72 atoms.", "Its harmonic force constants come from moving each atom by ±0.02 Å, in r²SCAN in a supercell of 144 atoms. HSE06's and PBEsol's are those, plus the method's own difference from r²SCAN in 72 atoms. Each supercell has one k-point, away from Γ, and a cutoff of 420 eV. The dipoles' long-range part has VASP's Born charges in PBEsol, and the electronic permittivity in r²SCAN from our DFT code. It's multiplied by 1.04 in HSE06 and 0.92 in PBEsol, as fitted to their distant force constants.", "Its third- and fourth-order constants were fitted to the forces in small, randomly shaken supercells, in r²SCAN and in PBEsol. HSE06 has no fit of its own. It takes r²SCAN's, with the third order multiplied by 1.03, the ratio of the two methods' cubic forces in one shaken supercell.", "The conductivity is the lattice's alone, with three-phonon, four-phonon and natural isotope scattering, and is a mean over directions unless one is named. Relaxation times were summed over a mesh of 2,197 wavevectors, except in the three lowest branches, which our own script summed over 6,000 distinct ones that crowd towards Γ. There the three- and four-phonon rates are interpolated, with the three-phonon ones near Γ calculated on meshes two and four times as fine. For longer waves than were calculated, both are taken to fall as the square of the frequency. What the full solution of the Boltzmann equation adds to the relaxation times' result was taken from a mesh of 125 wavevectors, and the tunnelling between branches was added."], "known_error": "This method missed our pass mark against measurements at 300 K. For 11 impurities that give few free carriers, r²SCAN's added thermal resistivity is typically off by a factor of 1.6, either way, where the mark was 1.5. The worst three are off by 2.5 to 3, and the conductivity itself typically by 22%. Of 21 pairs of their samples that differ clearly, 15 are in the right order. A twelfth impurity gave no result. No oxide is in that check. It's much worse for dopants that give free carriers. For five in Si, 3C-SiC and GaN, the measured added resistivity is typically four times r²SCAN's, and can be far more, probably because the carriers' own scattering is left out. So these values aren't those of a crystal with that many free carriers. The change in the force constants is cut off beyond the nearest atoms, in every method alike. Against r²SCAN's own forces for a frozen sound wave, on ten dopants, that put the bonds' part of the scattering off by about 10% in the middle of the acoustic band, and by a typical factor of 1.5 (2.7 at worst) at the lowest frequencies tested, either way. Against published calculations of 12 defects, r²SCAN's added resistivity is within 40% for nine. For three shallow dopants it's about two to four times smaller than theirs, which we haven't explained."}, "results": {"r²SCAN": {"mean_conductivity_at_300_K_without_free_carriers_W_per_m_K": {"pure": 10.9, "1e17 per cm³": 10.9, "1e18 per cm³": 10.8, "1e19 per cm³": 10.7, "1e20 per cm³": 9.31, "1e21 per cm³": 5.59}, "defects_per_cm3_that_lower_it_by": {"a tenth": 6.3e+19, "half": "over 1e21"}, "with_1e20_defects_per_cm3": {"fall_at_300_K_percent": 14, "added_thermal_resistivity_at_300_K_m_K_per_kW": 15, "conductivity_at_300_K_with_part_of_the_scattering_W_per_m_K": {"the change of mass alone": 10.8, "the change of the bonds alone": 9.15}, "other_conductivities_W_per_m_K": {"along a, at 300 K": {"pure": 10.6, "with_defects": 9.17}, "along b, at 300 K": {"pure": 12.6, "with_defects": 10.6}, "across a and b, at 300 K": {"pure": 9.39, "with_defects": 8.16}, "at 200 K": {"pure": 17.6, "with_defects": 13.6}, "at 400 K": {"pure": 8.03, "with_defects": 7.21}, "at 600 K": {"pure": 5.47, "with_defects": 5.14}, "with boundaries that limit free paths to 20 nm, at 300 K": {"pure": 5.2, "with_defects": 4.6}, "with boundaries that limit free paths to 100 nm, at 300 K": {"pure": 7.6, "with_defects": 6.47}, "with boundaries that limit free paths to 1000 nm, at 300 K": {"pure": 9.68, "with_defects": 8.19}}, "below_which_half_of_the_heat_is_carried_by_relaxation_times_at_300_K": {"frequency_THz": {"pure": 2.9}, "free_path_nm": {"pure": 27}}, "mean_scattering_rates_of_phonons_at_300_K_per_ns": {"1.5 THz": {"by_the_defects": 2.5, "by_their_mass_alone": 0.016, "by_their_bonds_alone": 2.8, "in_the_pure_crystal": 55}, "2 THz": {"by_the_defects": 8.7, "by_their_mass_alone": 0.05, "by_their_bonds_alone": 11, "in_the_pure_crystal": 85}, "3 THz": {"by_the_defects": 67, "by_their_mass_alone": 0.32, "by_their_bonds_alone": 81, "in_the_pure_crystal": 170}, "4 THz": {"by_the_defects": 100, "by_their_mass_alone": 3.5, "by_their_bonds_alone": 99, "in_the_pure_crystal": 270}, "6 THz": {"by_the_defects": 100, "by_their_mass_alone": 9.7, "by_their_bonds_alone": 110, "in_the_pure_crystal": 480}, "8 THz": {"by_the_defects": 110, "by_their_mass_alone": 24, "by_their_bonds_alone": 120, "in_the_pure_crystal": 680}}}, "lowest_resonance": {"frequency_THz": 6.5}, "the_guest's_neighbours": [{"to": "1 Zr", "distance_Å": 2.08, "stretching_constant_eV_per_Å2": 2.0}, {"to": "1 Zr", "distance_Å": 2.1, "stretching_constant_eV_per_Å2": 2.2}, {"to": "1 Zr", "distance_Å": 2.17, "stretching_constant_eV_per_Å2": 0.8}, {"to": "1 O", "distance_Å": 2.48, "stretching_constant_eV_per_Å2": 1.5}, {"to": "1 O", "distance_Å": 2.56, "stretching_constant_eV_per_Å2": 0.9}], "O's_neighbours_in_the_pure_crystal": [{"to": "1 Zr", "distance_Å": 2.06, "stretching_constant_eV_per_Å2": 6.4}, {"to": "1 Zr", "distance_Å": 2.07, "stretching_constant_eV_per_Å2": 5.7}, {"to": "1 Zr", "distance_Å": 2.16, "stretching_constant_eV_per_Å2": 3.1}, {"to": "1 O", "distance_Å": 2.55, "stretching_constant_eV_per_Å2": 4.5}, {"to": "1 O", "distance_Å": 2.59, "stretching_constant_eV_per_Å2": 4.3}], "principal_stiffnesses_against_moving_that_atom_alone_eV_per_Å2": {"H": [1.1, 4.7, 7.5], "O in the pure crystal": [4.5, 13.3, 23.7]}}, "HSE06": {"mean_conductivity_at_300_K_without_free_carriers_W_per_m_K": {"pure": 10.7, "1e17 per cm³": 10.7, "1e18 per cm³": 10.7, "1e19 per cm³": 10.5, "1e20 per cm³": 9.21, "1e21 per cm³": 5.58}, "defects_per_cm3_that_lower_it_by": {"a tenth": 6.5e+19, "half": "over 1e21"}, "with_1e20_defects_per_cm3": {"fall_at_300_K_percent": 14, "added_thermal_resistivity_at_300_K_m_K_per_kW": 15, "conductivity_at_300_K_with_part_of_the_scattering_W_per_m_K": {"the change of mass alone": 10.6, "the change of the bonds alone": 9.03}, "other_conductivities_W_per_m_K": {"along a, at 300 K": {"pure": 10.7, "with_defects": 9.31}, "along b, at 300 K": {"pure": 12.0, "with_defects": 10.1}, "across a and b, at 300 K": {"pure": 9.44, "with_defects": 8.23}, "at 200 K": {"pure": 17.5, "with_defects": 13.6}, "at 400 K": {"pure": 7.95, "with_defects": 7.16}, "at 600 K": {"pure": 5.42, "with_defects": 5.09}, "with boundaries that limit free paths to 20 nm, at 300 K": {"pure": 5.15, "with_defects": 4.57}, "with boundaries that limit free paths to 100 nm, at 300 K": {"pure": 7.5, "with_defects": 6.4}, "with boundaries that limit free paths to 1000 nm, at 300 K": {"pure": 9.53, "with_defects": 8.1}}, "below_which_half_of_the_heat_is_carried_by_relaxation_times_at_300_K": {"frequency_THz": {"pure": 2.9}, "free_path_nm": {"pure": 27}}, "mean_scattering_rates_of_phonons_at_300_K_per_ns": {"1.5 THz": {"by_the_defects": 2.4, "by_their_mass_alone": 0.014, "by_their_bonds_alone": 2.7, "in_the_pure_crystal": 54}, "2 THz": {"by_the_defects": 8.6, "by_their_mass_alone": 0.043, "by_their_bonds_alone": 12, "in_the_pure_crystal": 86}, "3 THz": {"by_the_defects": 64, "by_their_mass_alone": 0.24, "by_their_bonds_alone": 86, "in_the_pure_crystal": 170}, "4 THz": {"by_the_defects": 110, "by_their_mass_alone": 3.3, "by_their_bonds_alone": 98, "in_the_pure_crystal": 280}, "6 THz": {"by_the_defects": 100, "by_their_mass_alone": 9.2, "by_their_bonds_alone": 100, "in_the_pure_crystal": 490}, "8 THz": {"by_the_defects": 110, "by_their_mass_alone": 22, "by_their_bonds_alone": 120, "in_the_pure_crystal": 690}}}, "lowest_resonance": {"frequency_THz": 6.6}, "the_guest's_neighbours": [{"to": "1 Zr", "distance_Å": 2.05, "stretching_constant_eV_per_Å2": 2.4}, {"to": "1 Zr", "distance_Å": 2.13, "stretching_constant_eV_per_Å2": 1.5}, {"to": "1 Zr", "distance_Å": 2.16, "stretching_constant_eV_per_Å2": 0.8}, {"to": "1 O", "distance_Å": 2.45, "stretching_constant_eV_per_Å2": 1.5}, {"to": "1 O", "distance_Å": 2.59, "stretching_constant_eV_per_Å2": 1.1}, {"to": "1 O", "distance_Å": 2.59, "stretching_constant_eV_per_Å2": 0.8}], "O's_neighbours_in_the_pure_crystal": [{"to": "1 Zr", "distance_Å": 2.05, "stretching_constant_eV_per_Å2": 6.2}, {"to": "1 Zr", "distance_Å": 2.06, "stretching_constant_eV_per_Å2": 5.4}, {"to": "1 Zr", "distance_Å": 2.15, "stretching_constant_eV_per_Å2": 3.3}, {"to": "1 O", "distance_Å": 2.54, "stretching_constant_eV_per_Å2": 4.7}, {"to": "1 O", "distance_Å": 2.57, "stretching_constant_eV_per_Å2": 4.8}], "principal_stiffnesses_against_moving_that_atom_alone_eV_per_Å2": {"H": [1.2, 4.8, 7.6], "O in the pure crystal": [4.7, 14.0, 24.1]}}, "PBEsol": {"mean_conductivity_at_300_K_without_free_carriers_W_per_m_K": {"pure": 10.8, "1e17 per cm³": 10.8, "1e18 per cm³": 10.8, "1e19 per cm³": 10.6, "1e20 per cm³": 9.21, "1e21 per cm³": 5.52}, "defects_per_cm3_that_lower_it_by": {"a tenth": 5.9e+19, "half": "over 1e21"}, "with_1e20_defects_per_cm3": {"fall_at_300_K_percent": 15, "added_thermal_resistivity_at_300_K_m_K_per_kW": 16, "conductivity_at_300_K_with_part_of_the_scattering_W_per_m_K": {"the change of mass alone": 10.8, "the change of the bonds alone": 9.09}, "other_conductivities_W_per_m_K": {"along a, at 300 K": {"pure": 10.4, "with_defects": 8.94}, "along b, at 300 K": {"pure": 12.8, "with_defects": 10.6}, "across a and b, at 300 K": {"pure": 9.34, "with_defects": 8.03}, "at 200 K": {"pure": 17.9, "with_defects": 13.7}, "at 400 K": {"pure": 7.98, "with_defects": 7.12}, "at 600 K": {"pure": 5.42, "with_defects": 5.06}, "with boundaries that limit free paths to 20 nm, at 300 K": {"pure": 5.16, "with_defects": 4.53}, "with boundaries that limit free paths to 100 nm, at 300 K": {"pure": 7.55, "with_defects": 6.35}, "with boundaries that limit free paths to 1000 nm, at 300 K": {"pure": 9.64, "with_defects": 8.07}}, "below_which_half_of_the_heat_is_carried_by_relaxation_times_at_300_K": {"frequency_THz": {"pure": 2.8}, "free_path_nm": {"pure": 28}}, "mean_scattering_rates_of_phonons_at_300_K_per_ns": {"1.5 THz": {"by_the_defects": 2.8, "by_their_mass_alone": 0.016, "by_their_bonds_alone": 3.2, "in_the_pure_crystal": 55}, "2 THz": {"by_the_defects": 9.7, "by_their_mass_alone": 0.051, "by_their_bonds_alone": 17, "in_the_pure_crystal": 86}, "3 THz": {"by_the_defects": 88, "by_their_mass_alone": 0.3, "by_their_bonds_alone": 59, "in_the_pure_crystal": 170}, "4 THz": {"by_the_defects": 110, "by_their_mass_alone": 3.6, "by_their_bonds_alone": 100, "in_the_pure_crystal": 270}, "6 THz": {"by_the_defects": 110, "by_their_mass_alone": 11, "by_their_bonds_alone": 110, "in_the_pure_crystal": 480}, "8 THz": {"by_the_defects": 110, "by_their_mass_alone": 25, "by_their_bonds_alone": 110, "in_the_pure_crystal": 710}}}, "lowest_resonance": {"frequency_THz": 3.7}, "the_guest's_neighbours": [{"to": "1 Zr", "distance_Å": 2.08, "stretching_constant_eV_per_Å2": 2.1}, {"to": "1 Zr", "distance_Å": 2.11, "stretching_constant_eV_per_Å2": 2.0}, {"to": "1 Zr", "distance_Å": 2.16, "stretching_constant_eV_per_Å2": 1.0}, {"to": "1 O", "distance_Å": 2.45, "stretching_constant_eV_per_Å2": 1.4}, {"to": "1 O", "distance_Å": 2.55, "stretching_constant_eV_per_Å2": 0.8}], "O's_neighbours_in_the_pure_crystal": [{"to": "1 Zr", "distance_Å": 2.05, "stretching_constant_eV_per_Å2": 6.1}, {"to": "1 Zr", "distance_Å": 2.06, "stretching_constant_eV_per_Å2": 5.7}, {"to": "1 Zr", "distance_Å": 2.15, "stretching_constant_eV_per_Å2": 3.3}, {"to": "1 O", "distance_Å": 2.54, "stretching_constant_eV_per_Å2": 4.3}, {"to": "1 O", "distance_Å": 2.58, "stretching_constant_eV_per_Å2": 4.3}], "principal_stiffnesses_against_moving_that_atom_alone_eV_per_Å2": {"H": [0.8, 4.7, 7.5], "O in the pure crystal": [4.2, 12.8, 23.3]}}}, "agreement": "At 300 K, 1e20 of these defects per cm³ lower the mean conductivity by 14% in r²SCAN, 14% in HSE06 and 15% in PBEsol. So the methods agree closely on the added resistivity, whose largest value is 1.08 times the smallest. Beside that of the O that it replaces, the guest's mean stiffness is 68% lower in r²SCAN, 68% lower in HSE06 and 68% lower in PBEsol. In every method the change of the bonds alone scatters more than that of mass. The lowest resonance is at 6.5 THz in r²SCAN, 6.6 THz in HSE06 and 3.7 THz in PBEsol.", "structure": {"host": {"cell_in_Å": {"r²SCAN": {"a": 5.153, "b": 5.229, "c": 5.327, "β": 99.356}, "HSE06": {"a": 5.146, "b": 5.204, "c": 5.318, "β": 99.431}, "PBEsol": {"a": 5.128, "b": 5.215, "c": 5.293, "β": 99.557}}, "sites_in_r²SCAN": [["Zr", "4e", 0.2237, 0.0419, 0.2903], ["O", "4e", 0.0506, 0.7425, 0.5215], ["O", "4e", 0.4302, 0.1654, 0.6567]], "starting_structure": "a measured one from the Crystallography Open Database"}, "the_guest's_place_in_r²SCAN_as_fractions_of_the_cell": [0.449, 0.187, 0.631], "nearby_atoms_in_r²SCAN_in_Å_from_the_guest_with_x_along_a_and_y_in_the_plane_of_a_and_b": [["H", 0.0, 0.0, 0.0], ["Zr", -1.33, 1.34, 0.88], ["Zr", 1.65, -1.23, 0.42], ["Zr", -0.89, -0.79, -1.82], ["O", 0.85, -1.81, -1.46], ["O", -2.4, 0.36, -0.83], ["O", 0.31, 0.75, -2.5], ["O", 0.47, 2.45, 1.09], ["O", 2.7, 0.36, -0.8], ["O", -0.54, 0.77, 2.75], ["O", 2.27, 0.27, 1.81], ["O", 0.42, -2.7, 1.12], ["O", -1.93, -2.37, -0.6]]}, "notes": {"on all the methods": ["These values are for this defect alone, spread at random, with no clusters or precipitates. The higher concentrations may be far more than the crystal can dissolve.", "A charged defect comes with free carriers or with other defects that balance its charge, and their own scattering is left out, as is any heat that carriers conduct. For a shallow dopant, the free carriers can scatter more than the dopant does.", "The charge's pull on the ions is included only within the supercell. In 16 tests in r²SCAN, carrying it on to 11 Å by Coulomb's law typically raised the added resistivity by about 10% (from −4 to +21%), so it's probably a little low here, unless other charges screen that pull. The rates at the lowest frequencies typically rose by half, and at most nearly threefold, while some others fell. In 56 more tests it moved the lowest resonance by over 10% in about a tenth, and at most by a factor of two.", "Spin–orbit coupling is left out.", "In r²SCAN, the added resistivity at 1e20 per cm³ changes by 1.2% without the finest mesh of wavevectors, by relaxation times, and by 18% if the second neighbours' own force constants come from the strain alone. So the change in the bonds reaches far, and some of it probably lies beyond the atoms that were moved.", "One of the pure crystal's shear moduli can be found from its long waves in two ways, which elasticity requires to agree. As speeds of sound, they differ by 9% in r²SCAN, probably from errors in the supercell's most distant force constants. ", "The fit of r²SCAN's third-order constants leaves 11% of the cubic forces unexplained, against 3 to 6% in most of our crystals, so the pure crystal's scattering is less sure.", "The pure crystal's own force constants and scattering rates were calculated once beforehand, in 842 core-hours, which the runs below leave out.", "VASP prints its BRMIX warning once in a charged cell's first, rough run, since that starts from neutral atoms' density. That one is harmless."], "on r²SCAN": ["Its highest filled level lies only 0.35 eV below the lowest empty one of that spin. The force constants are sensitive to that gap, and phonons may also scatter by exciting the electrons, which is left out."], "on PBEsol": ["The guest is held so loosely that it would move by 0.23 Å (root mean square) along its softest direction at 300 K, against 0.10 Å in the pure crystal. Harmonic force constants describe that poorly, so these values are rough.", "Its highest filled level lies only 0.26 eV below the lowest empty one of that spin. The force constants are sensitive to that gap, and phonons may also scatter by exciting the electrons, which is left out."]}, "run_times": ["r²SCAN relaxation in VASP (72 atoms): 1,338 s on 16 vCPUs (AMD EPYC).", "r²SCAN force constants in VASP, 3 runs (72 atoms): 1,296 to 2,050 s each on 16 vCPUs (AMD EPYC, Intel Xeon).", "the change in the force constants, and the supercell's stability, 4 runs: 1 to 2 s each on 4 vCPUs (AMD EPYC, Intel Xeon).", "r²SCAN relaxation in VASP (144 atoms): 1,555 s on 32 vCPUs (Intel Xeon).", "r²SCAN force constants in VASP, 6 runs (144 atoms): 1,262 to 1,844 s each on 32 vCPUs (AMD EPYC, Intel Xeon).", "the T-matrix, and the Boltzmann equation in phono3py, 3 runs: 169 to 212 s each on 16 vCPUs (AMD EPYC).", "the scattering's phase shifts, for any resonances, 3 runs: 74 to 80 s each on 16 vCPUs (AMD EPYC, Intel Xeon).", "HSE06 relaxation in VASP (72 atoms): 1,187 s on 32 vCPUs (AMD EPYC).", "HSE06 force constants in VASP, 3 runs (72 atoms): 2,042 to 2,537 s each on 32 vCPUs (AMD EPYC, Intel Xeon).", "PBEsol relaxation in VASP (72 atoms): 333 s on 16 vCPUs (AMD EPYC).", "PBEsol force constants in VASP (72 atoms): 1,416 s on 16 vCPUs (Intel Xeon)."]}